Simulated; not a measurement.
{"material": "amorphous TeO₂", "defect": "S in place of O", "method": "These results are calculated by density functional theory, in the hybrid HSE06 unless a key names another functional. The film is modelled by 6 periodic cells, with no surface, which were chosen from 8 for a low energy and a wide gap. First the learned potential PET-MAD-S 1.6 quenched them from the melt at about 50 K/ps, with springs to keep hot anions from pairing. r²SCAN then aged each by keeping whichever of over 100 local disturbances lowered it, and r²SCAN+rVV10 relaxed it to zero stress. Plain r²SCAN then relaxed its atoms once more. Each site is a random O atom of a cell. The film only relaxes about the defect, and isn't melted or annealed with it, so an impurity that was there during growth may be bonded otherwise. Our plane-wave PAW DFT code relaxed each charge at fixed volume and spin, first in r²SCAN (500 eV) from distorted starts and from the neighbouring charges' structures, and then in HSE06 (450 eV) from the best of those, at Γ. Spin–orbit coupling and zero-point motion are left out. Charged cells have Kumagai and Oba's correction, and vertical levels that of Gake et al., both in our own code, with the film's dielectric constants from perturbation theory in r²SCAN, at Γ in one to three of its cells.", "known_error": "In our tests, mostly on vacancies, H and main-group guests in oxides and nitrides, a site's thermodynamic level in HSE06 moved by 0.05 eV in VASP at the same structures (root mean square), by 0.2 in a cell four times as large, and by 0.2 with 60% more starts, which moved a mean of six sites by 0.1. Most hardly moved, and a few by 1 eV or more. Those starts moved HSE06's vertical levels by 0.4 eV, and formation energies in both HSE06 and r²SCAN by 0.2, apart from two sites in Si₃N₄. Where we compared them, HSE06's gaps of such cells lay from about 1.5 eV under measured ones (SiO₂ and AlN) to about 1 over (Nb₂O₅), so whether a level near an edge is in a real film's gap isn't settled.", "check_against_measurements": "In HSE06, eleven vertical levels in amorphous oxides were 0.9 eV from measured absorption, photoemission and detrapping energies (root mean square), which misses our bar of 0.6, though an absorption also has the attraction that these leave out. The error in a change was 1.2 eV, against 2.1 for predicting none. HSE06's thermodynamic levels in two silicate glasses failed against redox potentials in melts: under 80% of pairs were in order, and changes were worse than predicting none. A melt compensates each charge and these cells don't, and the errors follow the defect's charge, by about 1 eV for each unit.", "definitions": "A level is the Fermi level at which two relaxed charges are equal in energy, whatever barrier lies between them. A vertical level keeps the atoms of its first charge, and has no attraction between electron and hole. Each method's edges are its own highest filled and lowest empty levels of the same cell with nothing added. They can be tail states, and they and the film's own traps can lie on the miscoordinated atoms that a fast quench leaves. U is the level at which a charge gains an electron less that at which it loses one. It is given only at sites where every carrier is on or beside the defect, so its mean needn't be the difference of the mean levels. A carrier counts as spread if under about half of it lies in a sphere of 15 atoms' volume. So small a cell can't hold a shallow, hydrogen-like state. A state with no unpaired electron is spin-restricted. Each method has its own state of each charge, which is the lowest that it found, except that one with a spread carrier has to be 0.7 eV lower to count, and one with a carrier trapped elsewhere 0.5 eV. Charges that weren't tried can be lower, as the film itself can trap further carriers. A bond is any contact within 0.45 Å of the covalent radii's sum that no third atom bridges at over 80°. Formation energies have the Fermi level at the method's own valence edge, and exchange atoms with orthorhombic S₈ and O₂ molecules. They leave out what the glass itself gained, where undoing the defect shows a gain. An atom's spin or share is that in its Voronoi cell.", "charges_tried": ["+2", "+1", "0", "−1"], "site": "3 of 6", "place_angstrom": [10.43, 5.86, 2.52], "bonds_of_the_O_that_was_there_in_r2scan": "Te at 1.91, Te at 2.13 Å", "the_host_cells_atoms_by_number_of_bonds_in_r2scan": {"O": {"1": 4, "2": 59, "3": 5}, "Te": {"3": 6, "4": 21, "5": 7}}, "structure_before_relaxing_made_from_the_r2scan_host": {"lattice_angstrom": [[11.689, 0.413, 0.108], [0.408, 12.159, -0.186], [0.103, -0.189, 11.283]], "positions_angstrom": {"O1": [3.26, 4.94, 6.33], "O2": [4.18, 8.96, 10.59], "O3": [10.74, 4.18, 10.02], "O4": [5.55, 7.62, 1.23], "O5": [5.64, 3.93, 7.05], "O6": [0.35, 11.66, 9.03], "O7": [6.47, 4.13, 11.32], "O8": [8.82, 3.0, 3.57], "O9": [9.01, 12.42, 3.95], "O10": [1.46, 7.11, 0.15], "O11": [7.77, 5.45, 6.95], "O12": [10.88, 8.06, 4.29], "O13": [7.81, 9.71, 9.44], "O14": [1.95, 4.43, 10.61], "O15": [10.85, 7.01, 6.99], "O16": [8.89, 3.19, 0.95], "O17": [8.99, 0.51, 8.38], "O18": [0.44, 1.87, 5.2], "O19": [8.43, 5.95, 0.67], "O20": [6.99, 1.53, 10.5], "O21": [9.34, 10.75, 6.12], "O22": [8.94, 6.04, 4.64], "O23": [3.32, 7.07, 8.17], "O24": [5.22, 1.36, 7.02], "O25": [9.99, 0.0, 0.33], "O26": [1.69, 9.09, 3.88], "O27": [10.62, 7.76, 0.66], "O28": [4.15, 11.23, 5.41], "O29": [8.18, 9.56, 4.22], "O30": [6.61, 2.47, 1.99], "O31": [1.73, 1.72, 9.94], "O32": [3.09, 8.32, 1.69], "O33": [6.19, 5.41, 9.15], "O34": [1.6, 1.04, 2.68], "O35": [4.72, 3.92, 3.41], "O36": [8.31, 3.49, 9.14], "O37": [-0.43, -0.4, 6.59], "O38": [5.25, 12.32, 0.53], "O39": [4.53, 6.67, 3.9], "O40": [9.64, 10.31, 2.04], "O41": [8.12, 8.68, 0.53], "O42": [9.12, 7.38, 9.28], "O43": [6.41, 10.2, 6.38], "O44": [9.87, 3.98, 5.93], "O45": [3.16, 2.78, 8.02], "O46": [11.67, 6.57, 9.51], "O47": [6.04, 2.11, 4.54], "O48": [1.32, 6.47, 2.78], "O49": [2.12, 3.72, 2.27], "O50": [3.59, 11.19, 2.5], "O51": [4.33, 10.13, 8.07], "O52": [3.75, 5.55, 1.47], "O53": [4.48, 1.19, 9.74], "O54": [6.17, 12.07, 3.06], "O55": [6.7, 7.77, 7.94], "O56": [3.46, 1.34, 4.48], "O57": [1.02, 9.96, -0.29], "O58": [2.28, 9.59, 6.5], "O59": [5.37, 9.34, 3.53], "O60": [10.89, 2.61, 7.91], "O61": [13.44, 7.4, 5.84], "O62": [10.73, 1.4, 2.59], "O63": [6.58, 7.69, 5.28], "O64": [7.82, 2.35, 6.4], "O65": [0.48, 2.58, 0.81], "O66": [7.73, 11.53, 0.38], "O67": [3.0, 11.38, 9.91], "Te68": [7.51, 4.32, 1.57], "Te69": [2.09, 5.96, 7.38], "Te70": [4.98, 1.97, 2.93], "Te71": [4.38, 9.57, 6.23], "Te72": [6.7, 0.92, 5.91], "Te73": [9.26, 10.42, 0.15], "Te74": [0.16, 5.71, -0.1], "Te75": [0.6, 11.78, -0.38], "Te76": [10.84, 6.19, 4.36], "Te77": [8.11, 4.29, 5.34], "Te78": [9.74, 10.68, 4.1], "Te79": [10.57, 11.31, 7.82], "Te80": [9.13, 7.36, 1.74], "Te81": [5.95, 5.99, 7.35], "Te82": [7.79, 8.96, 6.11], "Te83": [2.77, 12.04, 4.05], "Te84": [2.89, 9.55, 9.37], "Te85": [10.13, 6.02, 8.36], "Te86": [2.26, 3.03, 0.23], "Te87": [6.46, 3.32, 9.58], "Te88": [9.98, 2.54, 9.64], "Te89": [4.12, 3.04, 6.4], "Te90": [8.81, 1.54, 2.38], "Te91": [10.5, 1.92, 6.14], "Te92": [3.95, 7.2, 0.35], "Te93": [7.35, 7.98, 9.83], "Te94": [6.05, 7.59, 3.32], "Te95": [1.2, 8.15, 1.98], "Te96": [6.43, 12.06, 10.26], "Te97": [5.39, 10.77, 1.97], "Te98": [0.35, 2.43, 2.8], "Te99": [0.9, 8.7, 5.53], "Te100": [2.93, 0.85, 8.75], "Te101": [3.2, 5.15, 3.25], "S102": [10.43, 5.86, 2.52]}}, "gap_in_hse06_ev": 3.94, "gap_in_r2scan_ev": 3.1, "levels": [{"charges": "+2/+1", "above_valence_edge_in_hse06_ev": 2.17, "below_conduction_edge_in_hse06_ev": 1.78, "above_valence_edge_in_r2scan_ev": 1.48}, {"charges": "+1/0", "above_valence_edge_in_hse06_ev": 1.01, "below_conduction_edge_in_hse06_ev": 2.93, "above_valence_edge_in_r2scan_ev": 0.63}, {"charges": "0/−1", "above_valence_edge_in_hse06_ev": 3.73, "below_conduction_edge_in_hse06_ev": 0.21, "above_valence_edge_in_r2scan_ev": 2.76, "notes_on_hse06": ["Here the spin changes on the atoms beside the S, and hardly on the S itself."]}, {"charges": "+2/0", "above_valence_edge_in_hse06_ev": 1.59, "below_conduction_edge_in_hse06_ev": 2.35, "above_valence_edge_in_r2scan_ev": 1.05}], "vertical_levels": [{"from_charge": "+1", "to_charge": "0", "above_valence_edge_in_hse06_ev": 2.03, "below_conduction_edge_in_hse06_ev": 1.91}, {"from_charge": "0", "to_charge": "+1", "above_valence_edge_in_hse06_ev": 0.16, "below_conduction_edge_in_hse06_ev": 3.78}, {"from_charge": "−1", "to_charge": "0", "above_valence_edge_in_hse06_ev": 2.13, "below_conduction_edge_in_hse06_ev": 1.81}], "u_by_charge_in_hse06_ev": {"+1": -1.16, "0": 2.72}, "states_in_hse06": [{"charge": "+2", "unpaired_electrons": 0, "carriers": "on or beside the defect", "lowest_of_the_charges_tried_at_fermi_levels": "below 1.59 eV", "formation_energy_in_r2scan_ev": 0.31, "correction_included_in_hse06_ev": 0.38, "bonds_of_the_added_S": "Te at 2.36, Te at 2.64 Å", "trapped_pairs": [{"what": "two holes, on a Te that five or six short bonds show to be hexavalent", "mainly_on": [{"atom": "Te74", "from_the_added_atom_angstrom": 2.4, "bonds": "O at 1.89, O at 1.91, O at 1.97, O at 1.97, O at 1.97, S at 2.36 Å"}]}], "unpaired_electrons_tried_in_either_method": [0, 2], "starts": {"HSE06": 2, "r²SCAN": 12}, "largest_force_ev_per_angstrom": 0.028, "relaxed_positions_of_atoms_that_moved_over_0.15_angstrom": {"O1": [3.45, 5.04, 6.43], "O2": [3.97, 9.1, 10.68], "O3": [10.43, 4.87, 10.38], "O4": [5.36, 7.78, 1.27], "O5": [5.77, 3.91, 6.96], "O6": [0.06, 12.17, 9.21], "O7": [6.38, 4.0, 11.27], "O10": [1.25, 7.05, 0.33], "O12": [11.05, 7.97, 4.5], "O13": [8.03, 9.54, 9.57], "O14": [1.54, 4.46, 10.62], "O15": [10.62, 6.81, 6.85], "O17": [8.93, 0.54, 8.52], "O18": [0.62, 1.93, 5.53], "O19": [8.03, 6.03, 0.78], "O21": [9.29, 10.79, 6.38], "O22": [9.16, 5.89, 4.46], "O23": [3.38, 7.09, 8.33], "O27": [10.32, 7.67, 0.31], "O30": [6.6, 2.32, 1.91], "O32": [2.86, 8.42, 1.72], "O33": [6.34, 5.33, 9.08], "O35": [4.88, 3.92, 3.1], "O36": [8.29, 3.26, 9.08], "O37": [-0.48, -0.47, 6.74], "O40": [9.77, 10.36, 2.15], "O41": [8.05, 8.74, 0.86], "O42": [9.06, 7.1, 9.14], "O46": [11.7, 6.67, 9.32], "O48": [1.63, 6.43, 3.14], "O49": [2.22, 3.63, 2.19], "O57": [0.77, 10.01, -0.68], "O60": [10.74, 2.59, 8.04], "O61": [13.35, 7.41, 6.11], "O64": [7.9, 2.29, 6.24], "O65": [0.61, 2.43, 0.8], "O67": [2.76, 11.45, 9.76], "Te68": [7.31, 4.2, 1.57], "Te69": [2.25, 5.93, 7.54], "Te73": [9.15, 10.35, 0.24], "Te74": [-0.09, 5.82, -0.21], "Te76": [10.93, 6.19, 5.06], "Te77": [8.17, 4.17, 5.24], "Te79": [10.47, 11.2, 7.79], "Te81": [6.08, 5.89, 7.29], "Te85": [10.16, 5.7, 8.53], "Te86": [2.25, 3.16, 0.15], "Te88": [9.79, 1.93, 9.55], "Te92": [3.77, 7.35, 0.4], "Te93": [7.4, 7.83, 9.76], "Te95": [1.1, 7.97, 2.29], "Te98": [0.51, 2.43, 2.75], "S102": [10.92, 5.44, 2.02]}}, {"charge": "+1", "unpaired_electrons": 1, "carriers": "on or beside the defect", "formation_energy_in_r2scan_ev": 1.79, "correction_included_in_hse06_ev": 0.13, "bonds_of_the_added_S": "Te at 2.58, Te at 2.71 Å", "atoms_with_most_spin": [{"atom": "S102", "spin": 0.67}, {"atom": "O22", "spin": 0.12, "from_the_added_atom_angstrom": 2.6, "bonds": "Te at 1.91, Te at 2.15 Å"}], "unpaired_electrons_tried_in_either_method": [1], "starts": {"HSE06": 1, "r²SCAN": 13}, "largest_force_ev_per_angstrom": 0.022, "relaxed_positions_of_atoms_that_moved_over_0.15_angstrom": {"O3": [10.58, 4.19, 10.1], "O8": [8.67, 3.02, 3.59], "O12": [10.98, 8.03, 4.52], "O15": [10.58, 6.89, 6.96], "O18": [0.51, 1.84, 5.39], "O19": [8.21, 5.98, 0.67], "O23": [3.47, 7.15, 8.13], "O42": [9.03, 7.18, 9.35], "O61": [13.33, 7.45, 5.98], "O62": [10.71, 1.55, 2.62], "Te69": [2.19, 6.05, 7.47], "Te76": [10.88, 6.22, 4.96], "Te85": [10.0, 5.84, 8.43], "S102": [10.53, 5.32, 2.58]}}, {"charge": "0", "unpaired_electrons": 0, "lowest_of_the_charges_tried_at_fermi_levels": "above 1.59 eV and below 3.73 eV", "formation_energy_in_r2scan_ev": 2.42, "bonds_of_the_added_S": "Te at 2.39, Te at 2.63 Å", "unpaired_electrons_tried_in_either_method": [0], "starts": {"HSE06": 2, "r²SCAN": 8}, "largest_force_ev_per_angstrom": 0.014, "relaxed_positions_of_atoms_that_moved_over_0.15_angstrom": {"O8": [8.59, 2.9, 3.56], "O15": [10.81, 7.2, 7.1], "O19": [8.23, 5.98, 0.67], "O22": [9.01, 6.3, 4.98], "O42": [9.1, 7.29, 9.4], "O64": [7.79, 2.55, 6.36], "Te76": [10.89, 6.26, 4.74], "S102": [10.38, 5.25, 2.63]}}, {"charge": "−1", "unpaired_electrons": 1, "carriers": "on or beside the defect", "lowest_of_the_charges_tried_at_fermi_levels": "above 3.73 eV", "formation_energy_in_r2scan_ev": 5.18, "correction_included_in_hse06_ev": -0.04, "bonds_of_the_added_S": "Te at 2.39, Te at 2.73, Te at 2.79 Å", "atoms_with_most_spin": [{"atom": "Te80", "spin": 0.45, "from_the_added_atom_angstrom": 2.8, "bonds": "O at 1.90, O at 1.91, S at 2.79 Å"}, {"atom": "S102", "spin": 0.1}], "other_minima": [{"uncorrected_energy_over_this_in_hse06_ev": -0.47, "unpaired_electrons": 1, "carriers": "some trapped elsewhere in the film"}, {"uncorrected_energy_over_this_in_hse06_ev": -0.35, "unpaired_electrons": 1, "carriers": "some trapped elsewhere in the film"}], "unpaired_electrons_tried_in_either_method": [1], "starts": {"HSE06": 3, "r²SCAN": 11}, "largest_force_ev_per_angstrom": 0.038, "relaxed_positions_of_atoms_that_moved_over_0.15_angstrom": {"O3": [10.58, 4.22, 10.09], "O6": [-0.01, 11.67, 9.32], "O8": [8.5, 3.01, 3.58], "O12": [11.04, 7.94, 4.28], "O13": [7.97, 9.77, 9.02], "O15": [10.59, 7.23, 7.06], "O17": [8.82, 0.51, 8.35], "O18": [0.58, 1.82, 5.54], "O19": [8.27, 5.96, 0.83], "O25": [10.28, -0.16, 0.92], "O30": [6.58, 2.36, 1.89], "O34": [1.6, 0.88, 2.58], "O35": [4.85, 3.9, 3.25], "O36": [8.18, 3.56, 9.13], "O37": [-0.46, -0.37, 6.83], "O40": [9.43, 10.15, 2.08], "O41": [7.96, 9.04, 0.26], "O42": [8.98, 7.23, 9.46], "O48": [1.52, 6.42, 2.83], "O49": [2.34, 3.67, 2.13], "O57": [1.19, 9.98, -0.3], "O60": [10.74, 2.66, 8.01], "O62": [10.75, 1.77, 2.83], "O66": [7.99, 11.76, 0.2], "O67": [2.88, 11.41, 9.79], "Te76": [10.88, 6.12, 4.74], "Te79": [10.38, 11.29, 7.86], "Te80": [9.11, 7.29, 1.9], "Te87": [6.35, 3.42, 9.6], "Te88": [9.8, 2.61, 9.69], "Te91": [10.6, 1.86, 6.25], "Te93": [7.35, 8.24, 9.8], "Te98": [0.63, 2.53, 2.84], "S102": [10.66, 5.08, 2.59]}}]}